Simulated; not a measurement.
{"formula": "Pb4HgBr8", "space_group": "C2/m", "property": "Bader charges", "method": {"name": "r²SCAN+rVV10, with Bader's analysis of the density", "program": "our DFT code", "known_error": "In our tests on over 100 crystals, our DFT code's and VASP's mean charges of an element differed by 0.01 e in the median, and by about 0.3 e at most, in perchlorates, where our DFT code's match a calculation with all the electrons."}, "notes": ["Sites are numbered by element in the order of the structure's list, and are given only where an element's atoms differ by 0.05 e or more.", "A Bader charge is not an oxidation state: in a salt it's usually smaller, and in an alloy it also counts how the atoms share the space.", "Our own script averages the atoms' charges, and gives any maximum of the density on a bond between two like atoms of a non-metal or metalloid to those atoms.", "The values leave out spin–orbit coupling.", "The remaining notes are on the crystal's structure and ground state.", "Without spin–orbit coupling, the gap in r²SCAN+rVV10 of a halide of Tl or Pb is typically about 10% too narrow.", "With spin–orbit coupling a gap in r²SCAN+rVV10 is usually too narrow, so it needn't be nearer the real one than the gap without."], "caution": "The crystal's structure or ground state is in some doubt; see the notes after the results.", "values": {"mean_charges_e": {"Pb": 1.21, "Hg": 0.01, "Br": -0.61}, "charges_of_unlike_sites_e": {"Br1": -0.58, "Br2": -0.59, "Br3": -0.6, "Br4": -0.65}, "mean_basin_volumes_Å3": {"Pb": 25.7, "Hg": 44.6, "Br": 37.7}}, "structure": {"cell": {"a": 23.296, "b": 4.452, "c": 14.242, "beta": 139.94}, "sites": [["Pb", "4i", 0.1454, 0, 0.4584], ["Pb", "4i", 0.3746, 0, 0.2058], ["Hg", "2a", 0, 0, 0], ["Br", "4i", 0.0482, 0, 0.8185], ["Br", "4i", 0.2503, 0, 0.8848], ["Br", "4i", 0.3521, 0, 0.6803], ["Br", "4i", 0.4065, 0, 0.4679]], "relaxed_in": "r²SCAN+rVV10", "starting_structure": "a calculated one from the Alexandria database"}, "ground_state": {"method": "r²SCAN+rVV10", "program": "our DFT code", "energy_above_hull_meV_per_atom": 73, "magnetic_order": "none"}, "notes_on_the_results": {"notes": ["The basins leave out 6% of the cell, where the density is under 0.001 electrons per bohr³.", "The remaining notes are on the crystal's structure and ground state.", "The crystal's relaxation moved far from the starting structure."]}, "run_times": {"this_property": ["Our DFT code, r²SCAN+rVV10 single point with Bader charges (13 atoms, 80 k-points): 23 s on 16 vCPUs (Intel Xeon)."]}}